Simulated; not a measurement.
{"material": "amorphous Si₀.₇Y₀.₃O₁.₈₅ on InGaAs₂", "family": "amorphous insulators on silicon, germanium and other cubic channels", "design": {"channel": "InGaAs2", "host": "Si", "guest": "Y", "share": 0.3, "nitrogen": 0}, "what": "one periodic stack of amorphous Si₀.₇Y₀.₃O₁.₈₅ and InGaAs₂(001), with two interfaces", "formula": "Ga24In24Y16As40O110Si37", "method": "A stack is periodic, with two abrupt interfaces on InGaAs₂(001), and has no native oxide, interlayer, hydrogen or fixed charge. Both of the channel's faces end in Ga and In. The insulator has just enough extra anions to take the electrons of the faces' cut bonds. The channel is an unstrained, ordered cell of eight atoms, and not a random alloy. The insulator was melted and quenched between the faces by the learned potential PET-MAD, with every mass set to 25 u, under restraints that keep the channel whole, its back bonds free of anions, the anions apart and the film unpolarised. Then r²SCAN relaxed it for up to about eight steps at one k-point, with the channel's inner planes held, and lined up the two sides by the potentials at their atoms. The insulator's edges are medians over 6 cells of the glass alone, which PET-MAD quenched and r²SCAN relaxed. They are from PBE0 with 1/ε∞ of exact exchange, in one snapshot of PET-MAD's zero-point and 300 K vibrations. The channel's edges are HSE06's at r²SCAN's lattice, with the valence edge raised as spin–orbit coupling raises r²SCAN's. The code is our DFT code, but for the channel's lattice and spin–orbit shift and the glass's ε∞, which are VASP's.", "check_against_measurements": {"summary": "This method failed its check, against internal photoemission from one group on 12 channels and photoemission from seven groups on silicon. Between channels, a change in the insulator's conduction edge over the channel's valence edge was 0.68 eV off (root mean square), where 0.5 was allowed and predicting no change gives 0.70. A change of insulator was 0.69 eV off for electrons, against 0.64, and 0.87 for holes, against 0.92. Without silica, both were about twice as far off as predicting no change. Against internal photoemission, the conduction edges of insulators other than silica lay 0.5 eV too low on silicon, on average, and 0.5 eV too high on germanium. Barriers for holes were 0.7 eV too high on average, and Al₂O₃'s and HfO₂'s on silicon 0.9 to 2.3 eV too high. Nine of the alloy channels weren't compared, SiGe among them. The channel's gap, which the barrier for electrons subtracts, is unchecked, as are the density, the permittivity and the bonds.", "properties": {}}, "caveats": ["The potential feels no long-range field, and it sets where the ions near the interface end up, and so the interface's dipole. Melting eight pairs again in r²SCAN moved their mean barriers by up to 0.7 eV, and the standard errors leave that out.", "A stack has a gap if r²SCAN gives it over 0.3 eV at its one k-point. The others are averaged in, and the mean is unsound if they are the majority.", "By our own rule, a cell is partly crystallised if its cations' strongest Bragg peak is over half a perfect crystal's. Glassy ones have 0.15 to 0.4 of it, and some lie between.", "The hybrid's gaps of these glasses can miss those of real films by about 2 eV either way. Silica's is 9.9 eV against a measured 8.9 (Afanas'ev and Stesmans, 2000)."], "this_stack": {"electron_barrier_ev": 3.649, "hole_barrier_ev": 3.645, "r2scan_gap_at_one_k_point_ev": 1.414}, "mean_of_all_stacks": {"electron_barrier_ev": 3.739, "hole_barrier_ev": 3.553, "percent_with_a_gap": 100.0}, "partly_crystallised": false, "strongest_bragg_peak_of_the_cations": 0.12, "mean_atom_of_the_channel_faces": {"bonds_to_insulator_anions": 2.062, "bonds_to_insulator_cations": 0.062, "bonds_along_the_face": 0.0, "share_with_under_four_bonds": 0.0}, "largest_force_left_ev_angstrom": 0.058, "quench_ps": 13.8, "structure_from_learned_potential": {"lattice_angstrom": [[11.782, 0.0, 0.0], [0.0, 11.782, 0.0], [0.0, 0.0, 32.264]], "sites_fractional": [["Ga", 0.0375, 0.0058, 0.4491], ["In", 0.2613, 0.2212, 0.4487], ["Ga", 0.0124, 0.5037, 0.46], ["In", 0.2202, 0.7391, 0.4619], ["Ga", 0.5339, 0.9586, 0.4692], ["In", 0.7007, 0.2153, 0.458], ["Ga", 0.5034, 0.5541, 0.4623], ["In", 0.7525, 0.7357, 0.4327], ["As", 0.1231, 0.3715, 0.4152], ["As", 0.4097, 0.1146, 0.4067], ["As", 0.123, 0.8669, 0.4043], ["As", 0.3747, 0.6401, 0.4126], ["As", 0.5996, 0.3832, 0.4181], ["As", 0.8892, 0.1342, 0.416], ["As", 0.6152, 0.8837, 0.4051], ["As", 0.9011, 0.6054, 0.4043], ["Ga", 0.9997, 0.2537, 0.3668], ["In", 0.2589, 0.0071, 0.364], ["Ga", 0.0008, 0.7492, 0.362], ["In", 0.2511, 0.4995, 0.3666], ["Ga", 0.4966, 0.2564, 0.3651], ["In", 0.7618, 0.0123, 0.3649], ["Ga", 0.4961, 0.7533, 0.3641], ["In", 0.7407, 0.4872, 0.3661], ["As", 0.1151, 0.125, 0.3195], ["As", 0.385, 0.375, 0.3195], ["As", 0.1151, 0.625, 0.3195], ["As", 0.385, 0.875, 0.3195], ["As", 0.6151, 0.125, 0.3195], ["As", 0.885, 0.375, 0.3195], ["As", 0.6151, 0.625, 0.3195], ["As", 0.885, 0.875, 0.3195], ["Ga", 0.0, 0.0, 0.2739], ["In", 0.25, 0.25, 0.2739], ["Ga", 0.0, 0.5, 0.2739], ["In", 0.25, 0.75, 0.2739], ["Ga", 0.5, 0.0, 0.2739], ["In", 0.75, 0.25, 0.2739], ["Ga", 0.5, 0.5, 0.2739], ["In", 0.75, 0.75, 0.2739], ["As", 0.1151, 0.375, 0.2282], ["As", 0.385, 0.125, 0.2282], ["As", 0.1151, 0.875, 0.2282], ["As", 0.385, 0.625, 0.2282], ["As", 0.6151, 0.375, 0.2282], ["As", 0.885, 0.125, 0.2282], ["As", 0.6151, 0.875, 0.2282], ["As", 0.885, 0.625, 0.2282], ["Ga", 0.0, 0.25, 0.1826], ["In", 0.25, 0.0, 0.1826], ["Ga", 0.0, 0.75, 0.1826], ["In", 0.25, 0.5, 0.1826], ["Ga", 0.5, 0.25, 0.1826], ["In", 0.75, 0.0, 0.1826], ["Ga", 0.5, 0.75, 0.1826], ["In", 0.75, 0.5, 0.1826], ["As", 0.1151, 0.125, 0.1369], ["As", 0.385, 0.375, 0.1369], ["As", 0.1151, 0.625, 0.1369], ["As", 0.385, 0.875, 0.1369], ["As", 0.6151, 0.125, 0.1369], ["As", 0.885, 0.375, 0.1369], ["As", 0.6151, 0.625, 0.1369], ["As", 0.885, 0.875, 0.1369], ["Ga", 0.9978, 0.9985, 0.0904], ["In", 0.251, 0.2532, 0.0903], ["Ga", 0.0041, 0.4984, 0.0896], ["In", 0.2546, 0.7481, 0.0912], ["Ga", 0.5005, 0.0016, 0.0934], ["In", 0.7595, 0.2403, 0.0891], ["Ga", 0.5001, 0.5009, 0.0938], ["In", 0.7615, 0.7386, 0.091], ["As", 0.1284, 0.3878, 0.043], ["As", 0.3877, 0.1208, 0.0474], ["As", 0.1205, 0.8739, 0.0456], ["As", 0.3944, 0.625, 0.0454], ["As", 0.6289, 0.3915, 0.051], ["As", 0.8819, 0.1051, 0.0399], ["As", 0.622, 0.8748, 0.0521], ["As", 0.8856, 0.6117, 0.0402], ["Ga", 0.0244, 0.2322, 0.0061], ["In", 0.2267, 0.0277, 0.0017], ["Ga", 0.0127, 0.7398, 0.0016], ["In", 0.2455, 0.5443, 0.9934], ["Ga", 0.5073, 0.265, 0.015], ["In", 0.7622, 0.9287, 0.9933], ["Ga", 0.5281, 0.7431, 0.006], ["In", 0.7253, 0.5087, 0.991], ["O", 0.8003, 0.1734, 0.709], ["Y", 0.6433, 0.0645, 0.5554], ["O", 0.4953, 0.5119, 0.5837], ["O", 0.9236, 0.4146, 0.492], ["Si", 0.923, 0.2185, 0.6944], ["Si", 0.4804, 0.6553, 0.8165], ["O", 0.4609, 0.9089, 0.8886], ["O", 0.7412, 0.484, 0.5313], ["Si", 0.8136, 0.1224, 0.8937], ["O", 0.3376, 0.2608, 0.5038], ["O", 0.0989, 0.041, 0.6125], ["O", 0.0892, 0.9437, 0.9343], ["O", 0.8271, 0.8871, 0.8193], ["O", 0.6861, 0.1087, 0.9106], ["Y", 0.9676, 0.7426, 0.5238], ["O", 0.4751, 0.4095, 0.7741], ["O", 0.3863, 0.8943, 0.7411], ["Y", 0.3642, 0.2737, 0.6886], ["O", 0.4374, 0.8193, 0.9685], ["O", 0.9619, 0.9268, 0.4905], ["O", 0.9194, 0.8458, 0.9689], ["O", 0.3273, 0.8615, 0.6217], ["Y", 0.8229, 0.2122, 0.7805], ["Si", 0.958, 0.9091, 0.9259], ["Si", 0.1608, 0.1249, 0.7135], ["O", 0.9376, 0.4677, 0.9097], ["Y", 0.2923, 0.0344, 0.6202], ["O", 0.6649, 0.6841, 0.5563], ["Si", 0.3658, 0.492, 0.762], ["O", 0.0612, 0.4912, 0.73], ["O", 0.6839, 0.8537, 0.9433], ["Si", 0.022, 0.929, 0.6147], ["O", 0.7167, 0.0532, 0.774], ["O", 0.4557, 0.4377, 0.9041], ["O", 0.2952, 0.2796, 0.9117], ["O", 0.5471, 0.637, 0.9217], ["Y", 0.4619, 0.7532, 0.7085], ["O", 0.7725, 0.9255, 0.7035], ["O", 0.9857, 0.7265, 0.8143], ["O", 0.6016, 0.5994, 0.8094], ["O", 0.5809, 0.5992, 0.7066], ["O", 0.3244, 0.6025, 0.9344], ["O", 0.9036, 0.9515, 0.6386], ["Si", 0.9513, 0.8421, 0.8349], ["O", 0.6558, 0.674, 0.9821], ["Si", 0.9353, 0.9981, 0.5334], ["O", 0.7952, 0.7602, 0.4974], ["O", 0.599, 0.0919, 0.4868], ["O", 0.5134, 0.7347, 0.6293], ["O", 0.7227, 0.8161, 0.6341], ["O", 0.0433, 0.9413, 0.8263], ["O", 0.8857, 0.0245, 0.9178], ["O", 0.8618, 0.2473, 0.8991], ["Si", 0.5899, 0.8565, 0.6319], ["O", 0.8557, 0.5002, 0.7698], ["O", 0.2323, 0.2881, 0.8399], ["Si", 0.8078, 0.519, 0.9016], ["O", 0.4123, 0.5588, 0.5076], ["O", 0.4105, 0.625, 0.772], ["O", 0.8062, 0.0049, 0.5456], ["Si", 0.372, 0.7351, 0.6191], ["O", 0.21, 0.2371, 0.7382], ["O", 0.2444, 0.4862, 0.7836], ["O", 0.4858, 0.2119, 0.8138], ["O", 0.2623, 0.0144, 0.8028], ["O", 0.4377, 0.1383, 0.6455], ["O", 0.5619, 0.9418, 0.5956], ["Si", 0.8292, 0.3755, 0.5263], ["Si", 0.2655, 0.9194, 0.762], ["O", 0.2013, 0.8584, 0.5107], ["O", 0.1931, 0.4755, 0.887], ["Si", 0.4377, 0.924, 0.938], ["O", 0.1149, 0.7019, 0.7064], ["O", 0.5159, 0.3381, 0.6439], ["O", 0.2083, 0.8047, 0.778], ["O", 0.9201, 0.3317, 0.8169], ["Si", 0.6609, 0.7482, 0.5121], ["Si", 0.4359, 0.575, 0.9053], ["O", 0.8883, 0.6227, 0.5667], ["O", 0.6494, 0.1668, 0.614], ["O", 0.3424, 0.6702, 0.5763], ["Si", 0.9078, 0.4681, 0.8185], ["O", 0.852, 0.4821, 0.689], ["Y", 0.6498, 0.0544, 0.708], ["Si", 0.6656, 0.721, 0.9266], ["Si", 0.9289, 0.4557, 0.7277], ["O", 0.074, 0.2912, 0.9004], ["O", 0.0732, 0.1502, 0.8042], ["O", 0.2498, 0.2403, 0.5815], ["O", 0.2701, 0.3939, 0.6429], ["O", 0.9396, 0.2759, 0.6501], ["O", 0.1913, 0.0488, 0.8721], ["O", 0.8868, 0.3481, 0.5708], ["O", 0.5949, 0.8668, 0.5119], ["Si", 0.5563, 0.8544, 0.857], ["O", 0.2155, 0.8159, 0.8858], ["O", 0.9048, 0.7524, 0.676], ["O", 0.4914, 0.2161, 0.9114], ["Si", 0.5819, 0.1409, 0.9399], ["Si", 0.3897, 0.5484, 0.5566], ["O", 0.306, 0.0582, 0.5436], ["O", 0.6437, 0.7689, 0.877], ["O", 0.951, 0.8254, 0.8862], ["Si", 0.4168, 0.327, 0.929], ["Y", 0.0165, 0.2158, 0.5898], ["O", 0.0374, 0.5087, 0.8176], ["O", 0.9416, 0.3142, 0.7339], ["O", 0.4147, 0.3442, 0.9779], ["Si", 0.1998, 0.9386, 0.9044], ["O", 0.757, 0.2637, 0.5144], ["O", 0.3803, 0.9471, 0.4767], ["Y", 0.9196, 0.4699, 0.6234], ["O", 0.0501, 0.5985, 0.6418], ["Si", 0.5335, 0.2777, 0.7742], ["O", 0.619, 0.9648, 0.8381], ["Si", 0.3449, 0.1969, 0.5462], ["Y", 0.6578, 0.5109, 0.7581], ["Y", 0.1582, 0.6462, 0.9021], ["O", 0.6168, 0.6621, 0.4742], ["O", 0.0793, 0.6343, 0.4846], ["O", 0.5099, 0.2114, 0.731], ["O", 0.0841, 0.8198, 0.635], ["O", 0.3036, 0.9761, 0.9374], ["Y", 0.5706, 0.5209, 0.6419], ["O", 0.6188, 0.2065, 0.9805], ["Y", 0.1124, 0.6517, 0.7752], ["Si", 0.9551, 0.3318, 0.921], ["O", 0.4879, 0.7928, 0.8192], ["Si", 0.0362, 0.7202, 0.6661], ["O", 0.5533, 0.901, 0.6784], ["O", 0.7364, 0.5309, 0.6125], ["O", 0.9902, 0.8961, 0.566], ["Si", 0.1931, 0.3425, 0.8846], ["O", 0.7268, 0.444, 0.9313], ["O", 0.2313, 0.1413, 0.6708], ["O", 0.2841, 0.4588, 0.5626], ["Si", 0.8235, 0.8613, 0.6648], ["O", 0.1359, 0.1565, 0.9807], ["O", 0.8045, 0.0974, 0.8434], ["O", 0.0236, 0.1295, 0.7055], ["O", 0.337, 0.6649, 0.6616], ["O", 0.668, 0.3177, 0.7757], ["Si", 0.1337, 0.0422, 0.8232], ["O", 0.7859, 0.6488, 0.9169], ["O", 0.4687, 0.2035, 0.5698], ["O", 0.1794, 0.0615, 0.4739], ["Si", 0.7551, 0.5824, 0.5663], ["Si", 0.2665, 0.9775, 0.5016], ["O", 0.8088, 0.511, 0.8503], ["O", 0.091, 0.3861, 0.5963], ["Y", 0.2024, 0.5405, 0.6794], ["O", 0.4084, 0.6112, 0.8568], ["O", 0.1125, 0.6567, 0.9681], ["Si", 0.7397, 0.9915, 0.8176], ["O", 0.3505, 0.4653, 0.7133], ["Y", 0.3601, 0.1566, 0.8535], ["O", 0.0018, 0.1149, 0.5352], ["O", 0.9437, 0.3192, 0.9698], ["Si", 0.5256, 0.2177, 0.6191], ["Si", 0.2262, 0.377, 0.5961], ["O", 0.5129, 0.0291, 0.9544], ["Y", 0.1158, 0.3339, 0.788], ["O", 0.1854, 0.9976, 0.7306]]}, "structure_after_r2scan": {"lattice_angstrom": [[11.782, 0.0, 0.0], [0.0, 11.782, 0.0], [0.0, 0.0, 32.264]], "sites_fractional": [["Ga", 0.0334, 0.0012, 0.4502], ["In", 0.2564, 0.216, 0.4504], ["Ga", 0.0091, 0.4998, 0.4601], ["In", 0.2162, 0.734, 0.4621], ["Ga", 0.5319, 0.9531, 0.4701], ["In", 0.6982, 0.2087, 0.4588], ["Ga", 0.5027, 0.5472, 0.4642], ["In", 0.7521, 0.7303, 0.4349], ["As", 0.1213, 0.3675, 0.4158], ["As", 0.4077, 0.1144, 0.408], ["As", 0.1211, 0.8643, 0.4049], ["As", 0.3749, 0.6369, 0.4142], ["As", 0.5978, 0.3784, 0.4185], ["As", 0.8883, 0.1323, 0.4169], ["As", 0.6157, 0.8776, 0.4063], ["As", 0.9, 0.6034, 0.4043], ["Ga", 0.9986, 0.2517, 0.3668], ["In", 0.2579, 0.0053, 0.3648], ["Ga", 0.9992, 0.7481, 0.3621], ["In", 0.2504, 0.4976, 0.3674], ["Ga", 0.4948, 0.2541, 0.3653], ["In", 0.7603, 0.01, 0.3657], ["Ga", 0.4947, 0.7505, 0.3645], ["In", 0.7388, 0.4848, 0.3666], ["As", 0.1151, 0.125, 0.3195], ["As", 0.385, 0.375, 0.3195], ["As", 0.1151, 0.625, 0.3195], ["As", 0.385, 0.875, 0.3195], ["As", 0.6151, 0.125, 0.3195], ["As", 0.885, 0.375, 0.3195], ["As", 0.6151, 0.625, 0.3195], ["As", 0.885, 0.875, 0.3195], ["Ga", 0.0, 0.0, 0.2739], ["In", 0.25, 0.25, 0.2739], ["Ga", 0.0, 0.5, 0.2739], ["In", 0.25, 0.75, 0.2739], ["Ga", 0.5, 0.0, 0.2739], ["In", 0.75, 0.25, 0.2739], ["Ga", 0.5, 0.5, 0.2739], ["In", 0.75, 0.75, 0.2739], ["As", 0.1151, 0.375, 0.2282], ["As", 0.385, 0.125, 0.2282], ["As", 0.1151, 0.875, 0.2282], ["As", 0.385, 0.625, 0.2282], ["As", 0.6151, 0.375, 0.2282], ["As", 0.885, 0.125, 0.2282], ["As", 0.6151, 0.875, 0.2282], ["As", 0.885, 0.625, 0.2282], ["Ga", 0.0, 0.25, 0.1826], ["In", 0.25, 0.0, 0.1826], ["Ga", 0.0, 0.75, 0.1826], ["In", 0.25, 0.5, 0.1826], ["Ga", 0.5, 0.25, 0.1826], ["In", 0.75, 0.0, 0.1826], ["Ga", 0.5, 0.75, 0.1826], ["In", 0.75, 0.5, 0.1826], ["As", 0.1151, 0.125, 0.1369], ["As", 0.385, 0.375, 0.1369], ["As", 0.1151, 0.625, 0.1369], ["As", 0.385, 0.875, 0.1369], ["As", 0.6151, 0.125, 0.1369], ["As", 0.885, 0.375, 0.1369], ["As", 0.6151, 0.625, 0.1369], ["As", 0.885, 0.875, 0.1369], ["Ga", 0.9966, 0.9981, 0.0903], ["In", 0.2492, 0.2543, 0.0907], ["Ga", 0.0019, 0.4992, 0.0897], ["In", 0.2531, 0.7493, 0.0912], ["Ga", 0.4988, 0.0021, 0.0936], ["In", 0.7593, 0.2396, 0.0894], ["Ga", 0.4986, 0.502, 0.0939], ["In", 0.7586, 0.7407, 0.0911], ["As", 0.125, 0.3873, 0.0433], ["As", 0.3831, 0.1194, 0.0477], ["As", 0.1162, 0.8721, 0.0453], ["As", 0.3912, 0.6239, 0.0459], ["As", 0.6267, 0.3897, 0.052], ["As", 0.8779, 0.1032, 0.0399], ["As", 0.6179, 0.8753, 0.052], ["As", 0.8794, 0.6097, 0.0406], ["Ga", 0.0191, 0.233, 0.0072], ["In", 0.2201, 0.0285, 0.0025], ["Ga", 0.0062, 0.7371, 0.0023], ["In", 0.2404, 0.5421, 0.995], ["Ga", 0.5024, 0.2644, 0.0166], ["In", 0.757, 0.9299, 0.9933], ["Ga", 0.5234, 0.7428, 0.0062], ["In", 0.7195, 0.505, 0.9912], ["O", 0.7943, 0.1703, 0.7103], ["Y", 0.6388, 0.0515, 0.5568], ["O", 0.4931, 0.5059, 0.5879], ["O", 0.9213, 0.411, 0.4926], ["Si", 0.9176, 0.2137, 0.6956], ["Si", 0.4676, 0.6531, 0.8185], ["O", 0.4513, 0.9062, 0.8902], ["O", 0.7382, 0.478, 0.5323], ["Si", 0.8036, 0.1179, 0.8954], ["O", 0.3324, 0.2528, 0.506], ["O", 0.0976, 0.0339, 0.6143], ["O", 0.0784, 0.939, 0.9347], ["O", 0.8138, 0.8864, 0.8209], ["O", 0.6772, 0.1024, 0.9129], ["Y", 0.9662, 0.7353, 0.5252], ["O", 0.469, 0.4055, 0.7781], ["O", 0.3761, 0.8881, 0.7426], ["Y", 0.3606, 0.2651, 0.6909], ["O", 0.4266, 0.8175, 0.9702], ["O", 0.9575, 0.9217, 0.4915], ["O", 0.9102, 0.84, 0.969], ["O", 0.3258, 0.8523, 0.6253], ["Y", 0.8181, 0.2088, 0.782], ["Si", 0.9482, 0.9022, 0.9258], ["Si", 0.1546, 0.1177, 0.7156], ["O", 0.9263, 0.4634, 0.9102], ["Y", 0.2908, 0.0253, 0.6228], ["O", 0.6611, 0.6779, 0.558], ["Si", 0.3591, 0.485, 0.7646], ["O", 0.0545, 0.4863, 0.7322], ["O", 0.6725, 0.8496, 0.9457], ["Si", 0.0201, 0.9223, 0.6158], ["O", 0.7076, 0.0523, 0.7752], ["O", 0.4484, 0.4351, 0.9048], ["O", 0.2883, 0.2767, 0.9142], ["O", 0.537, 0.6381, 0.9207], ["Y", 0.4545, 0.7465, 0.7106], ["O", 0.7715, 0.9268, 0.7046], ["O", 0.9692, 0.7265, 0.8111], ["O", 0.5902, 0.5991, 0.8127], ["O", 0.5744, 0.5903, 0.7103], ["O", 0.3174, 0.5987, 0.9361], ["O", 0.9008, 0.9443, 0.6391], ["Si", 0.9386, 0.839, 0.8346], ["O", 0.6463, 0.6672, 0.9817], ["Si", 0.9316, 0.9912, 0.5347], ["O", 0.7926, 0.7544, 0.4993], ["O", 0.5984, 0.0852, 0.4883], ["O", 0.5109, 0.726, 0.633], ["O", 0.7211, 0.8068, 0.6377], ["O", 0.0319, 0.9379, 0.8271], ["O", 0.8751, 0.0174, 0.9182], ["O", 0.8536, 0.2416, 0.9017], ["Si", 0.5883, 0.8469, 0.6352], ["O", 0.8502, 0.4954, 0.7709], ["O", 0.222, 0.2813, 0.8426], ["Si", 0.7971, 0.5153, 0.9018], ["O", 0.4149, 0.55, 0.5103], ["O", 0.4005, 0.6197, 0.7738], ["O", 0.8028, 0.9953, 0.5476], ["Si", 0.37, 0.7256, 0.6215], ["O", 0.2026, 0.2304, 0.7402], ["O", 0.2374, 0.4781, 0.7859], ["O", 0.4769, 0.2066, 0.8164], ["O", 0.2527, 0.0102, 0.8045], ["O", 0.4376, 0.1279, 0.649], ["O", 0.56, 0.9308, 0.5986], ["Si", 0.8274, 0.3703, 0.5267], ["Si", 0.2565, 0.9137, 0.7643], ["O", 0.1982, 0.852, 0.5115], ["O", 0.1853, 0.4704, 0.8894], ["Si", 0.427, 0.9215, 0.9395], ["O", 0.1152, 0.6963, 0.7082], ["O", 0.5136, 0.3277, 0.6461], ["O", 0.2009, 0.7997, 0.7817], ["O", 0.9152, 0.3297, 0.8183], ["Si", 0.6579, 0.7423, 0.5138], ["Si", 0.4267, 0.572, 0.9062], ["O", 0.8848, 0.6168, 0.568], ["O", 0.6456, 0.1566, 0.6148], ["O", 0.3423, 0.664, 0.578], ["Si", 0.9015, 0.466, 0.82], ["O", 0.8476, 0.4771, 0.6896], ["Y", 0.644, 0.0512, 0.7088], ["Si", 0.6569, 0.7184, 0.9273], ["Si", 0.9224, 0.4509, 0.7288], ["O", 0.0654, 0.2878, 0.9034], ["O", 0.0616, 0.146, 0.8053], ["O", 0.2434, 0.2336, 0.5833], ["O", 0.2667, 0.3841, 0.6452], ["O", 0.9351, 0.2705, 0.6513], ["O", 0.18, 0.0447, 0.8732], ["O", 0.8859, 0.3429, 0.5712], ["O", 0.5916, 0.8609, 0.5133], ["Si", 0.5462, 0.8525, 0.8583], ["O", 0.2067, 0.812, 0.8868], ["O", 0.9047, 0.7506, 0.68], ["O", 0.4848, 0.2143, 0.9131], ["Si", 0.5731, 0.1377, 0.9418], ["Si", 0.3901, 0.5412, 0.5593], ["O", 0.2994, 0.0504, 0.5455], ["O", 0.6377, 0.771, 0.8779], ["O", 0.9417, 0.8197, 0.8858], ["Si", 0.4106, 0.3252, 0.9305], ["Y", 0.0141, 0.2106, 0.5911], ["O", 0.0296, 0.51, 0.8207], ["O", 0.9358, 0.3096, 0.735], ["O", 0.4107, 0.3447, 0.9792], ["Si", 0.1897, 0.9348, 0.9053], ["O", 0.7558, 0.2589, 0.5146], ["O", 0.3783, 0.9433, 0.4785], ["Y", 0.9167, 0.4645, 0.6243], ["O", 0.0454, 0.5927, 0.6446], ["Si", 0.5276, 0.274, 0.7775], ["O", 0.6051, 0.9642, 0.8384], ["Si", 0.3381, 0.1882, 0.5483], ["Y", 0.6515, 0.509, 0.763], ["Y", 0.1524, 0.6418, 0.9038], ["O", 0.6149, 0.6569, 0.4755], ["O", 0.076, 0.6299, 0.4851], ["O", 0.5049, 0.2095, 0.734], ["O", 0.0809, 0.8129, 0.6363], ["O", 0.2932, 0.9734, 0.9381], ["Y", 0.5715, 0.5099, 0.6455], ["O", 0.6125, 0.2022, 0.9822], ["Y", 0.1035, 0.6491, 0.7768], ["Si", 0.9454, 0.3289, 0.9229], ["O", 0.4757, 0.7905, 0.8211], ["Si", 0.0342, 0.7152, 0.6684], ["O", 0.5516, 0.8922, 0.6816], ["O", 0.7335, 0.5231, 0.6135], ["O", 0.9893, 0.8903, 0.567], ["Si", 0.1847, 0.3373, 0.8872], ["O", 0.7151, 0.4405, 0.9312], ["O", 0.2302, 0.1302, 0.6738], ["O", 0.2839, 0.4518, 0.5653], ["Si", 0.8224, 0.8575, 0.6672], ["O", 0.1291, 0.1564, 0.9809], ["O", 0.7921, 0.0961, 0.845], ["O", 0.0181, 0.1247, 0.7065], ["O", 0.3331, 0.6535, 0.6632], ["O", 0.662, 0.3138, 0.7795], ["Si", 0.1231, 0.0382, 0.8243], ["O", 0.7766, 0.6454, 0.9169], ["O", 0.4605, 0.1933, 0.5728], ["O", 0.1763, 0.056, 0.4751], ["Si", 0.7515, 0.5759, 0.5674], ["Si", 0.2628, 0.9713, 0.5028], ["O", 0.7987, 0.5075, 0.8504], ["O", 0.0885, 0.3823, 0.5986], ["Y", 0.198, 0.531, 0.6818], ["O", 0.3941, 0.6081, 0.8581], ["O", 0.1063, 0.6536, 0.9693], ["Si", 0.7271, 0.9911, 0.819], ["O", 0.345, 0.4556, 0.7161], ["Y", 0.3516, 0.1511, 0.8559], ["O", 0.9966, 0.1089, 0.5371], ["O", 0.9349, 0.3207, 0.9719], ["Si", 0.5222, 0.2075, 0.6211], ["Si", 0.2235, 0.3702, 0.5982], ["O", 0.5011, 0.0274, 0.9557], ["Y", 0.1093, 0.3292, 0.7898], ["O", 0.1738, 0.9901, 0.7334]]}, "definitions": "The barrier for holes is the channel's valence edge less the insulator's, and that for electrons is the insulator's conduction edge less the channel's. By our own rule, the glass's valence edge passes over one filled level for every 20 anions, which in oxides usually puts it 0.2 to 0.7 eV under the highest, and with nitrogen can put it further. Its conduction edge passes over up to as many empty levels that are spread over fewer than ten atoms.", "run_times": ["r²SCAN and HSE06 on the channel's crystal in our DFT code (8 atoms): 279 s on 16 vCPUs (AMD EPYC).", "melt, quench and vibrations of the glass with PET-MAD, 6 runs (114 atoms): 1,018 to 1,078 s each on 4 vCPUs (Intel Xeon).", "r²SCAN relaxation of the glass in our DFT code, 6 runs (114 atoms): 362 to 572 s each on 16 vCPUs (AMD EPYC, Intel Xeon).", "levels of the glass in our DFT code, once with HSE06 and twice with dielectric-dependent PBE0, 6 runs (114 atoms): 192 to 746 s each on 16 vCPUs (AMD EPYC, Intel Xeon).", "melt and quench of the insulator on the channel with PET-MAD, 10 runs (251 atoms): 561 to 1,678 s each on 16 vCPUs (AMD EPYC, Intel Xeon).", "r²SCAN relaxation of the stack in our DFT code, 10 runs (251 atoms): 242 to 694 s each on 16 vCPUs (AMD EPYC, Intel Xeon)."]}